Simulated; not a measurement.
{"formula": "La2Co2SnC", "space_group": "Immm", "property": "plasma frequency and Fermi velocity", "method": {"name": "r²SCAN", "program": "The DFT code and BoltzTraP2 26.3.1", "known_error": "In our tests on 28 metals, its plasma frequencies missed the measured ones by 13% in the median and were mostly too high, most of all in the magnets Fe and FeSn, at 1.7 and 2.6 times the measured."}, "notes": ["BoltzTraP2 interpolated the bands from 5545 irreducible k-points. The sums over the Fermi surface are at 300 K, without spin–orbit coupling, averaged over magnetic domains. The plasma frequency is Drude's, unscreened. All electrons are taken to have one mean free path λ, which isn't calculated. Correlations that make electrons heavier are left out.", "These are the figures of the magnetic order that is given, and can change much with that order.", "The remaining notes are on the crystal's structure and ground state.", "r²SCAN puts the magnetic metals Cr, Fe and Co too low in energy beside many of their compounds, so one that has been made can seem unstable, most of all where that element is among its competing phases.", "r²SCAN can give a metal moments that are too large, or that the real one lacks, and can choose the wrong order."], "values": {"plasma_frequency_eV": 2.2, "rms_fermi_velocity_1e5_m_per_s": 2.09, "resistivity_times_mean_free_path_1e-16_ohm_m2": 24.6, "lowest_plasma_frequency_eV": 1.79, "highest_plasma_frequency_eV": 2.83, "resistivity_times_mean_free_path_along_best_axis_1e-16_ohm_m2": 18.2, "resistivity_times_mean_free_path_along_worst_axis_1e-16_ohm_m2": 30.0}, "structure": {"cell": {"a": 4.379, "b": 6.179, "c": 8.98}, "sites": [["La", "4i", 0, 0, 0.3096], ["Co", "4g", 0, 0.2169, 0], ["Sn", "2b", 0, 0.5, 0.5], ["C", "2d", 0.5, 0, 0.5]], "relaxed_in": "r²SCAN", "starting_structure": "a calculated one, made by putting other elements into a structure from the Materials Project or the Crystallography Open Database and relaxing it with the learned potential PET-OMat"}, "ground_state": {"method": "r²SCAN", "program": "dft", "energy_above_hull_meV_per_atom": 108, "magnetic_order": "antiferromagnetic"}, "notes_on_the_results": {"notes": ["The plasma frequency is 2.83 eV along a, 1.82 along b and 1.79 along c, with a root mean square of 2.20. On their own k-mesh, these sums have 0.86 states per eV and atom at the Fermi level.", "The resistivity times λ is 18.2 × 10⁻¹⁶ Ω m² along a, 29.8 along c and 30.0 along b, with a harmonic mean of 24.6."]}, "run_times": {"this_property": ["r²SCAN single point with band energies, 20 runs (12 atoms, 384 k-points, spin-polarised): from 44 s (bands at 112 k-points) to 76 s (bands at 616 k-points) on 16 vCPUs (AMD EPYC), summing to 20 min.", "BoltzTraP2, band interpolation and Boltzmann transport, 4 runs (12 atoms, 14 bands): from 4 s (112 irreducible k-points) to 14 s (1,690 irreducible k-points) on 4 vCPUs (Intel Xeon), summing to 27 s.", "BoltzTraP2, band interpolation and Boltzmann transport (12 atoms, 14 bands, 5,545 irreducible k-points): 76 s on 32 vCPUs (Intel Xeon).", "Together these used 6.0 vCPU-hours."]}}